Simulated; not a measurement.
{"formula": "Ca2ZnGa", "space_group": "Fm-3m", "property": "orbital make-up of the electronic states", "method": {"name": "r²SCAN, with Löwdin's projections of the states", "program": "our DFT code", "known_error": "In our tests on 61 crystals, our DFT code and VASP agreed within 0.05 eV on a centre and 1 point on a share nine times in ten, but another choice of orbitals often changes a share by 10 to 60% of itself, and typically moves a centre by 0.1 eV, or by 0.3 for an early metal's d and 0.7 for a metal's p."}, "notes": ["Our DFT code projects the states on free atoms' orbitals, made orthogonal by Löwdin's method, and our own script averages over energy, so counts and shares are approximate.", "A shell's centre is the mean energy of the middle 80% of its filled states, over all its element's atoms, and its marks are the means around their 10% and 90% points. Its count includes its share of the bonds, so a formally empty shell has one too.", "In our tests against measurement (in arXiv:1505.05245 and arXiv:2007.11150), r²SCAN put the d states of Zn and Cd 1.6 to 3.2 eV too high.", "Energies are from the Fermi level, and states are counted down to −17 eV. A shell may have gaps between its marks, so its centre is a mean and needn't be a level. Weight in a distant band can pull a mark far out, and the centre too.", "Densities of states are of both spins, and are converged to about 5%, except beside narrow peaks and in dips. Those at the Fermi level are averaged over about 0.1 eV, so beside a steep edge they take in its tail.", "The rest of the states lies in shells that aren't named, such as most elements' outer s, or in no orbital, as between the atoms. Most metals' empty p shells aren't projected on, so their neighbours' counts and shares take in part of that weight.", "The empty d shell of Ca is projected on for the shares, and not for the counts.", "The d shell of Ca is wide enough to take in part of the neighbours' states, so its weight at the Fermi level can be too high."], "structure": {"cell": {"a": 7.297}, "sites": [["Ca", "8c", 0.25, 0.25, 0.25], ["Zn", "4a", 0, 0, 0], ["Ga", "4b", 0.5, 0.5, 0.5]], "relaxed_in": "r²SCAN", "starting_structure": "a calculated one from the Materials Project"}, "values": {"filled_shells": {"Zn 3d": {"electrons_per_atom": 10.0, "centre_eV": -7.24, "lower_mark_eV": -7.3, "upper_mark_eV": -7.2}, "Ga 4s": {"electrons_per_atom": 1.6, "centre_eV": -5.74, "lower_mark_eV": -6.9, "upper_mark_eV": -3.4}, "Ga 4p": {"electrons_per_atom": 3.5, "centre_eV": -1.19, "lower_mark_eV": -3.5, "upper_mark_eV": -0.3}}, "states_at_the_fermi_level_per_eV_per_atom": 0.48, "mean_states_per_eV_per_atom_in_ranges_from_the_fermi_level": {"−1.5 to 0 eV": 0.66, "−0.3 to 0 eV": 0.53, "0 to 0.3 eV": 0.52, "0 to 1.5 eV": 0.41}, "shares_at_the_fermi_level_percent": {"Ga 4p": 41, "Ca 3d": 39, "Ga 4s": 1, "the rest": 18}, "states_at_the_fermi_level_per_eV_per_atom_of_its_element": {"Ca 3d": 0.38, "Zn 3d": 0.008, "Ga 4s": 0.02, "Ga 4p": 0.8}}, "ground_state": {"method": "r²SCAN", "program": "our DFT code", "energy_above_hull_meV_per_atom": 33, "magnetic_order": "none"}, "notes_on_the_results": {"notes": ["Within 1.5 eV of the Fermi level the density of states, per eV and atom and averaged over about 0.1 eV, is highest (1.04) at −1.00 eV. It stays above half of that from −1.23 to −0.12 eV. Within 1.5 eV of the Fermi level it is lowest (0.20) at +0.50 eV."]}, "run_times": {"this_property": ["Our DFT code, r²SCAN single point with density of states, 2 runs (4 atoms, 9×9×9 k-mesh, 16×16×16 k-mesh for the density of states): 12 s each on 4 vCPUs (AMD EPYC).", "Of these, the runs added for the analysis of the shells (methods run: r²SCAN) used 48 vCPU-seconds.", "Of these, the runs added for the analysis of the Fermi level (methods run: r²SCAN) used 48 vCPU-seconds.", "A calculation may also rest on runs that weren't added for it."]}}